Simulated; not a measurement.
{"formula": "Mg6CdZnO8", "space_group": "P4/mmm", "property": "point defect", "of": {"defect": "Zn on Mg's site", "site": ["Mg", "1b", 0, 0, 0.5]}, "method": {"name": "HSE06 supercell at one k-point, with the atoms held where r²SCAN left them after a search in PBEsol, and corrected for its size", "program": "VASP 6.6.1, with our DFT code for the band gap and the permittivities, and pydefect 0.10.1 for the correction"}, "notes": ["VASP then ran HSE06 on one of the defect's structures and on the perfect cell, with the atoms held. Those are the states that were stable in r²SCAN or might become so, and the hybrid hasn't tested any other charge. The valence-band top is the perfect cell's highest level, moved by r²SCAN's step from its k-point to the true top, and the gap of 3.0 eV is HSE06's by our DFT code.", "An electron that might trap itself beside it wasn't sought. Only the nearest neighbours are listed, so longer bonds may be left out.", "The remaining notes are on the crystal's structure and ground state.", "The gap of an oxide of Zn, Cd, In or tetravalent Sn in r²SCAN is often half the real one."], "caution": "Some of these results are doubtful; see the notes after them.", "structure": {"cell": {"a": 4.32, "c": 8.57}, "sites": [["Mg", "1a", 0, 0, 0], ["Mg", "1b", 0, 0, 0.5], ["Mg", "4i", 0, 0.5, 0.2565], ["Cd", "1c", 0.5, 0.5, 0], ["Zn", "1d", 0.5, 0.5, 0.5], ["O", "2e", 0, 0.5, 0.5], ["O", "2f", 0, 0.5, 0], ["O", "2g", 0, 0, 0.25], ["O", "2h", 0.5, 0.5, 0.2651]], "relaxed_in": "r²SCAN", "starting_structure": "a calculated one from the Materials Project"}, "values": {"host_band_gap_eV": 2.96, "stable_charges": [0], "transition_levels": []}, "ground_state": {"method": "r²SCAN", "program": "our DFT code", "energy_above_hull_meV_per_atom": 79, "magnetic_order": "none"}, "notes_on_the_results": {"notes": ["Charges from +2 to −2 were calculated, in a supercell of 80 atoms whose images lie 9.6 Å apart. There, at one mean-value k-point, away from Γ, VASP relaxed 19 defect structures with PBEsol, and then, with r²SCAN, the best at each charge that the defect held. A relaxation stops, often at its first step in the second functional, once it is predicted to gain under 4 meV more in the first or 8 meV in the second, and that gain is counted. One that runs out of steps may have up to 50 meV left. The size correction (after Kumagai and Oba) uses a static permittivity of 12.9 to 15.3 by axis. Of three sites it is on the one that is lowest at a charge of 0, by 0.00 and 0.02 eV in PBEsol. Its other charges were started only there, and on another site its levels may differ.", "The defect is neutral at every Fermi level, with no level found in the gap. No positive state was found to be stable in the gap. No negative state was found to be stable in the gap.", "Counting from the valence-band top, the study from r²SCAN's energies, in the same gap, has no level in the gap.", "At a charge of 0, it has 6 O at 2.18 Å, where Mg had 6 O at 2.15 Å.", "HSE06 often makes so wide a gap too narrow, by a few tenths of an eV or, in the widest, by over 2 eV, so levels may lie further from one edge or both than is given, and one just inside the true gap may be missed.", "Another form of this crystal is 1 meV per atom lower, so this one may be unstable to a distortion that this supercell can't hold."], "on_the_method": {"known_error": "This sort of defect wasn't checked systematically, but donors' levels deeper than 0.1 eV were 0.3 eV from measured ones on average, and anion vacancies' 0.5 eV."}}, "run_times": {"this_property": ["Our DFT code, r²SCAN single point (16 atoms, 64 k-points): 8 s on 4 vCPUs (Intel Xeon).", "Our DFT code, HSE06 single point (16 atoms, 64 k-points): 21 s on 16 vCPUs (Intel Xeon).", "Our DFT code, r²SCAN single point with band energies (16 atoms, 128 k-points, bands at 4 k-points): 10 s on 4 vCPUs (Intel Xeon).", "Our DFT code, r²SCAN DFPT Γ-point phonons, permittivity and Born charges with their ground state (16 atoms, 64 k-points, further k-points of its own for the field's response): 37 s on 16 vCPUs (AMD EPYC).", "pydefect, finite-size charge corrections, 15 runs: 2 to 3 s each on 4 vCPUs (AMD EPYC), summing to 32 s.", "Its runs, timed or not, include those on the perfect crystal, and the semilocal search for the defect's structures."]}}